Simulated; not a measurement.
{"material": "amorphous Sc₁O₀.₉₁N₀.₃₉ on SiGe", "family": "amorphous insulators on silicon, germanium and other cubic channels", "design": {"channel": "SiGe", "host": "Sc", "guest": null, "share": 0.4, "nitrogen": 0.3}, "what": "one periodic stack of amorphous Sc₁O₀.₉₁N₀.₃₉ and SiGe(001), with two interfaces", "formula": "Sc56Ge44N26O61Si44", "method": "A stack is periodic, with two abrupt interfaces on SiGe(001), and has no native oxide, interlayer, hydrogen or fixed charge. The insulator has just enough extra anions to take the electrons of the faces' cut bonds. The channel is an unstrained, ordered cell of eight atoms, and not a random alloy. The insulator was melted and quenched between the faces by the learned potential PET-MAD, with every mass set to 25 u, under restraints that keep the channel whole, its back bonds free of anions, the anions apart and the film unpolarised. Then r²SCAN relaxed it for up to about eight steps at one k-point, with the channel's inner planes held, and lined up the two sides by the potentials at their atoms. The insulator's edges are medians over 6 cells of the glass alone, which PET-MAD quenched and r²SCAN relaxed. They are from PBE0 with 1/ε∞ of exact exchange, in one snapshot of PET-MAD's zero-point and 300 K vibrations. The channel's edges are HSE06's at r²SCAN's lattice, with the valence edge raised as spin–orbit coupling raises r²SCAN's. The code is our DFT code, but for the channel's lattice and spin–orbit shift and the glass's ε∞, which are VASP's.", "check_against_measurements": {"summary": "This method failed its check, against internal photoemission from one group on 12 channels and photoemission from seven groups on silicon. Between channels, a change in the insulator's conduction edge over the channel's valence edge was 0.68 eV off (root mean square), where 0.5 was allowed and predicting no change gives 0.70. A change of insulator was 0.69 eV off for electrons, against 0.64, and 0.87 for holes, against 0.92. Without silica, both were about twice as far off as predicting no change. Against internal photoemission, the conduction edges of insulators other than silica lay 0.5 eV too low on silicon, on average, and 0.5 eV too high on germanium. Barriers for holes were 0.7 eV too high on average, and Al₂O₃'s and HfO₂'s on silicon 0.9 to 2.3 eV too high. Nine of the alloy channels weren't compared, SiGe among them. The channel's gap, which the barrier for electrons subtracts, is unchecked, as are the density, the permittivity and the bonds.", "properties": {}}, "caveats": ["The potential feels no long-range field, and it sets where the ions near the interface end up, and so the interface's dipole. Melting eight pairs again in r²SCAN moved their mean barriers by up to 0.7 eV, and the standard errors leave that out.", "A stack has a gap if r²SCAN gives it over 0.3 eV at its one k-point. The others are averaged in, and the mean is unsound if they are the majority.", "By our own rule, a cell is partly crystallised if its cations' strongest Bragg peak is over half a perfect crystal's. Glassy ones have 0.15 to 0.4 of it, and some lie between.", "The hybrid's gaps of these glasses can miss those of real films by about 2 eV either way. Silica's is 9.9 eV against a measured 8.9 (Afanas'ev and Stesmans, 2000)."], "this_stack": {"electron_barrier_ev": 1.096, "hole_barrier_ev": 1.992, "r2scan_gap_at_one_k_point_ev": 0.527}, "mean_of_all_stacks": {"electron_barrier_ev": 1.662, "hole_barrier_ev": 1.426, "percent_with_a_gap": 50.0}, "partly_crystallised": false, "strongest_bragg_peak_of_the_cations": 0.291, "mean_atom_of_the_channel_faces": {"bonds_to_insulator_anions": 2.0, "bonds_to_insulator_cations": 0.125, "bonds_along_the_face": 0.0, "share_with_under_four_bonds": 0.062}, "largest_force_left_ev_angstrom": 0.091, "quench_ps": 13.8, "structure_from_learned_potential": {"lattice_angstrom": [[11.106, 0.0, 0.0], [0.0, 11.106, 0.0], [0.0, 0.0, 31.361]], "sites_fractional": [["Si", 0.9783, 0.0607, 0.4673], ["Ge", 0.2113, 0.2612, 0.4581], ["Si", 0.9438, 0.4658, 0.4486], ["Ge", 0.2527, 0.7531, 0.441], ["Si", 0.5439, 0.0272, 0.4467], ["Ge", 0.7509, 0.2547, 0.4313], ["Si", 0.5268, 0.5233, 0.4458], ["Ge", 0.7291, 0.7189, 0.4377], ["Si", 0.1079, 0.3817, 0.4036], ["Ge", 0.3708, 0.1279, 0.4102], ["Si", 0.1091, 0.8821, 0.4034], ["Ge", 0.3867, 0.6261, 0.3997], ["Si", 0.6117, 0.3818, 0.3956], ["Ge", 0.8874, 0.111, 0.3985], ["Si", 0.6204, 0.8763, 0.3984], ["Ge", 0.8788, 0.6139, 0.3966], ["Si", 0.0063, 0.2486, 0.3558], ["Ge", 0.2468, 0.9984, 0.3587], ["Si", 0.0066, 0.7495, 0.3557], ["Ge", 0.2446, 0.5008, 0.3576], ["Si", 0.4924, 0.2456, 0.3567], ["Ge", 0.7488, 0.9963, 0.3543], ["Si", 0.5021, 0.7524, 0.3536], ["Ge", 0.7447, 0.4982, 0.3523], ["Si", 0.1223, 0.125, 0.3099], ["Ge", 0.3778, 0.375, 0.3099], ["Si", 0.1223, 0.625, 0.3099], ["Ge", 0.3778, 0.875, 0.3099], ["Si", 0.6223, 0.125, 0.3099], ["Ge", 0.8778, 0.375, 0.3099], ["Si", 0.6223, 0.625, 0.3099], ["Ge", 0.8778, 0.875, 0.3099], ["Si", 0.0027, 0.0, 0.2656], ["Ge", 0.2472, 0.25, 0.2656], ["Si", 0.0027, 0.5, 0.2656], ["Ge", 0.2472, 0.75, 0.2656], ["Si", 0.5027, 0.0, 0.2656], ["Ge", 0.7472, 0.25, 0.2656], ["Si", 0.5027, 0.5, 0.2656], ["Ge", 0.7472, 0.75, 0.2656], ["Si", 0.1223, 0.375, 0.2213], ["Ge", 0.3778, 0.125, 0.2213], ["Si", 0.1223, 0.875, 0.2213], ["Ge", 0.3778, 0.625, 0.2213], ["Si", 0.6223, 0.375, 0.2213], ["Ge", 0.8778, 0.125, 0.2213], ["Si", 0.6223, 0.875, 0.2213], ["Ge", 0.8778, 0.625, 0.2213], ["Si", 0.0027, 0.25, 0.1771], ["Ge", 0.2472, 0.0, 0.1771], ["Si", 0.0027, 0.75, 0.1771], ["Ge", 0.2472, 0.5, 0.1771], ["Si", 0.5027, 0.25, 0.1771], ["Ge", 0.7472, 0.0, 0.1771], ["Si", 0.5027, 0.75, 0.1771], ["Ge", 0.7472, 0.5, 0.1771], ["Si", 0.1223, 0.125, 0.1328], ["Ge", 0.3778, 0.375, 0.1328], ["Si", 0.1223, 0.625, 0.1328], ["Ge", 0.3778, 0.875, 0.1328], ["Si", 0.6223, 0.125, 0.1328], ["Ge", 0.8778, 0.375, 0.1328], ["Si", 0.6223, 0.625, 0.1328], ["Ge", 0.8778, 0.875, 0.1328], ["Si", 0.0119, 0.9912, 0.0884], ["Ge", 0.2473, 0.2485, 0.0862], ["Si", 0.9995, 0.499, 0.0875], ["Ge", 0.2524, 0.7464, 0.0865], ["Si", 0.5016, 0.0017, 0.0912], ["Ge", 0.7507, 0.2528, 0.0848], ["Si", 0.5095, 0.4925, 0.0865], ["Ge", 0.7598, 0.7396, 0.0892], ["Si", 0.1045, 0.3664, 0.0425], ["Ge", 0.3897, 0.1241, 0.0437], ["Si", 0.1269, 0.8676, 0.0391], ["Ge", 0.3888, 0.6202, 0.0435], ["Si", 0.6257, 0.3766, 0.0351], ["Ge", 0.8907, 0.1175, 0.0463], ["Si", 0.6259, 0.87, 0.0543], ["Ge", 0.8856, 0.6195, 0.0383], ["Si", 0.0178, 0.209, 0.9946], ["Ge", 0.2524, 0.005, 0.9956], ["Si", 0.0412, 0.7149, 0.9935], ["Ge", 0.2375, 0.4996, 0.0055], ["Si", 0.5383, 0.214, 0.9941], ["Ge", 0.7416, 0.9993, 0.0103], ["Si", 0.5244, 0.7525, 0.0058], ["Ge", 0.7264, 0.5367, 0.9885], ["Sc", 0.831, 0.2037, 0.6964], ["Sc", 0.5408, 0.2413, 0.8838], ["O", 0.4039, 0.6224, 0.9182], ["O", 0.8002, 0.9385, 0.9601], ["Sc", 0.7855, 0.4336, 0.8804], ["Sc", 0.7417, 0.4629, 0.5185], ["O", 0.7059, 0.5367, 0.6465], ["O", 0.8873, 0.1028, 0.8645], ["O", 0.9256, 0.0353, 0.7793], ["Sc", 0.8376, 0.2231, 0.5984], ["N", 0.4123, 0.1281, 0.8472], ["Sc", 0.3034, 0.9845, 0.7468], ["O", 0.4585, 0.8842, 0.8879], ["O", 0.7126, 0.2806, 0.9042], ["O", 0.4455, 0.4028, 0.8757], ["O", 0.6477, 0.136, 0.4595], ["Sc", 0.6034, 0.9259, 0.8502], ["Sc", 0.3552, 0.6899, 0.5543], ["Sc", 0.8066, 0.6589, 0.6923], ["O", 0.7146, 0.9007, 0.5579], ["O", 0.1659, 0.3912, 0.6434], ["O", 0.206, 0.586, 0.6967], ["O", 0.9303, 0.5623, 0.7304], ["Sc", 0.3399, 0.7894, 0.9225], ["Sc", 0.5113, 0.161, 0.7921], ["O", 0.5471, 0.9588, 0.4926], ["Sc", 0.2778, 0.5002, 0.7561], ["Sc", 0.0434, 0.4634, 0.8349], ["O", 0.4434, 0.4496, 0.4787], ["O", 0.2653, 0.8079, 0.5885], ["O", 0.8649, 0.8048, 0.7364], ["O", 0.0774, 0.8737, 0.6575], ["O", 0.1559, 0.628, 0.9796], ["Sc", 0.3194, 0.26, 0.7293], ["Sc", 0.6943, 0.0457, 0.5195], ["Sc", 0.4824, 0.8081, 0.6695], ["Sc", 0.7777, 0.1232, 0.9243], ["O", 0.0583, 0.186, 0.4718], ["N", 0.878, 0.5386, 0.8206], ["Sc", 0.849, 0.5043, 0.61], ["Sc", 0.225, 0.9538, 0.6272], ["Sc", 0.2241, 0.1894, 0.5687], ["Sc", 0.779, 0.6895, 0.839], ["Sc", 0.7237, 0.949, 0.6179], ["Sc", 0.005, 0.3269, 0.5207], ["O", 0.1774, 0.0141, 0.565], ["O", 0.8735, 0.0833, 0.5055], ["O", 0.5722, 0.8309, 0.7242], ["O", 0.6307, 0.0537, 0.895], ["Sc", 0.2841, 0.2121, 0.9419], ["O", 0.0771, 0.2879, 0.8184], ["N", 0.8386, 0.357, 0.4676], ["Sc", 0.4983, 0.447, 0.8174], ["Sc", 0.994, 0.9708, 0.8334], ["O", 0.496, 0.3991, 0.6349], ["O", 0.9525, 0.375, 0.882], ["O", 0.2114, 0.1328, 0.7644], ["Sc", 0.926, 0.6816, 0.5189], ["Sc", 0.1653, 0.8597, 0.5317], ["O", 0.6936, 0.7756, 0.8907], ["O", 0.316, 0.8834, 0.684], ["N", 0.4673, 0.6299, 0.6587], ["Sc", 0.717, 0.9164, 0.755], ["O", 0.3853, 0.4231, 0.7064], ["N", 0.9845, 0.5181, 0.4977], ["O", 0.9822, 0.7498, 0.9466], ["O", 0.2119, 0.2875, 0.8903], ["N", 0.6566, 0.041, 0.7995], ["Sc", 0.5592, 0.2705, 0.5958], ["Sc", 0.4979, 0.0113, 0.9397], ["O", 0.3481, 0.8995, 0.7998], ["O", 0.9063, 0.3295, 0.6491], ["O", 0.6635, 0.7916, 0.8042], ["O", 0.7937, 0.8059, 0.6472], ["Sc", 0.7883, 0.1659, 0.8069], ["O", 0.6399, 0.5531, 0.8521], ["O", 0.1537, 0.1498, 0.9879], ["Sc", 0.1801, 0.7633, 0.6956], ["N", 0.7851, 0.6167, 0.556], ["O", 0.8483, 0.3724, 0.5614], ["N", 0.2994, 0.0092, 0.9389], ["O", 0.4528, 0.8466, 0.9745], ["O", 0.4019, 0.2391, 0.5683], ["Sc", 0.5768, 0.0883, 0.6857], ["N", 0.9584, 0.6118, 0.6464], ["Sc", 0.5599, 0.5553, 0.6013], ["N", 0.9498, 0.7865, 0.8388], ["O", 0.1408, 0.5962, 0.7917], ["Sc", 0.3251, 0.4878, 0.648], ["Sc", 0.5567, 0.6893, 0.7655], ["Sc", 0.0559, 0.4857, 0.6853], ["Sc", 0.9922, 0.7016, 0.7761], ["Sc", 0.9553, 0.7774, 0.6213], ["N", 0.6354, 0.6095, 0.4714], ["O", 0.1393, 0.3613, 0.7308], ["N", 0.2208, 0.8001, 0.8717], ["N", 0.8481, 0.279, 0.7564], ["O", 0.6832, 0.1589, 0.5668], ["N", 0.3616, 0.3387, 0.7872], ["N", 0.6441, 0.1056, 0.982], ["O", 0.5523, 0.9598, 0.6418], ["Sc", 0.2674, 0.7355, 0.8094], ["Sc", 0.5586, 0.4906, 0.6894], ["O", 0.5905, 0.4157, 0.5557], ["N", 0.4664, 0.2132, 0.9456], ["N", 0.0026, 0.1314, 0.6983], ["O", 0.7414, 0.0382, 0.7066], ["O", 0.8786, 0.0392, 0.6077], ["Sc", 0.2963, 0.475, 0.9029], ["Sc", 0.9841, 0.9554, 0.7217], ["O", 0.675, 0.2091, 0.65], ["O", 0.9542, 0.2005, 0.9476], ["N", 0.6672, 0.5609, 0.7389], ["N", 0.1248, 0.8382, 0.7506], ["O", 0.229, 0.1324, 0.6343], ["Sc", 0.041, 0.2242, 0.7561], ["Sc", 0.0319, 0.2194, 0.8818], ["Sc", 0.2571, 0.227, 0.8266], ["O", 0.144, 0.5501, 0.8796], ["O", 0.0536, 0.959, 0.494], ["Sc", 0.6668, 0.745, 0.5292], ["O", 0.6214, 0.294, 0.8188], ["N", 0.0297, 0.2107, 0.5753], ["O", 0.3556, 0.5235, 0.5786], ["N", 0.7644, 0.5492, 0.9308], ["Sc", 0.7904, 0.7632, 0.9441], ["O", 0.807, 0.7816, 0.484], ["O", 0.2812, 0.4059, 0.9617], ["Sc", 0.0667, 0.7142, 0.8857], ["Sc", 0.5875, 0.6208, 0.9087], ["Sc", 0.8107, 0.4624, 0.7655], ["O", 0.1397, 0.0676, 0.8531], ["Sc", 0.3012, 0.9778, 0.861], ["N", 0.2144, 0.3153, 0.5141], ["Sc", 0.3826, 0.3927, 0.5334], ["Sc", 0.0777, 0.2298, 0.6466], ["N", 0.4019, 0.6094, 0.7902], ["N", 0.2698, 0.7437, 0.4972], ["Sc", 0.9885, 0.0361, 0.5573], ["N", 0.4414, 0.1165, 0.7298], ["O", 0.527, 0.705, 0.5657], ["O", 0.0087, 0.8048, 0.5596], ["N", 0.6342, 0.6802, 0.9777]]}, "structure_after_r2scan": {"lattice_angstrom": [[11.106, 0.0, 0.0], [0.0, 11.106, 0.0], [0.0, 0.0, 31.361]], "sites_fractional": [["Si", 0.9726, 0.0746, 0.4669], ["Ge", 0.2049, 0.2695, 0.4584], ["Si", 0.9371, 0.4759, 0.4479], ["Ge", 0.2434, 0.7621, 0.441], ["Si", 0.5429, 0.0287, 0.4457], ["Ge", 0.7455, 0.2649, 0.431], ["Si", 0.5212, 0.5304, 0.4443], ["Ge", 0.725, 0.7266, 0.4359], ["Si", 0.1033, 0.387, 0.4038], ["Ge", 0.3664, 0.1289, 0.4112], ["Si", 0.0984, 0.8875, 0.402], ["Ge", 0.3809, 0.6349, 0.3999], ["Si", 0.6058, 0.3864, 0.3952], ["Ge", 0.8813, 0.1214, 0.3991], ["Si", 0.6188, 0.8815, 0.397], ["Ge", 0.8737, 0.6206, 0.3957], ["Si", 0.0062, 0.2503, 0.3555], ["Ge", 0.2451, 0.9968, 0.3585], ["Si", 0.0059, 0.7498, 0.3544], ["Ge", 0.2437, 0.502, 0.3574], ["Si", 0.4905, 0.2457, 0.3567], ["Ge", 0.7508, 0.9989, 0.3539], ["Si", 0.5014, 0.7541, 0.353], ["Ge", 0.7435, 0.4977, 0.3519], ["Si", 0.1223, 0.125, 0.3099], ["Ge", 0.3778, 0.375, 0.3099], ["Si", 0.1223, 0.625, 0.3099], ["Ge", 0.3778, 0.875, 0.3099], ["Si", 0.6223, 0.125, 0.3099], ["Ge", 0.8778, 0.375, 0.3099], ["Si", 0.6223, 0.625, 0.3099], ["Ge", 0.8778, 0.875, 0.3099], ["Si", 0.0027, 0.0, 0.2656], ["Ge", 0.2472, 0.25, 0.2656], ["Si", 0.0027, 0.5, 0.2656], ["Ge", 0.2472, 0.75, 0.2656], ["Si", 0.5027, 0.0, 0.2656], ["Ge", 0.7472, 0.25, 0.2656], ["Si", 0.5027, 0.5, 0.2656], ["Ge", 0.7472, 0.75, 0.2656], ["Si", 0.1223, 0.375, 0.2213], ["Ge", 0.3778, 0.125, 0.2213], ["Si", 0.1223, 0.875, 0.2213], ["Ge", 0.3778, 0.625, 0.2213], ["Si", 0.6223, 0.375, 0.2213], ["Ge", 0.8778, 0.125, 0.2213], ["Si", 0.6223, 0.875, 0.2213], ["Ge", 0.8778, 0.625, 0.2213], ["Si", 0.0027, 0.25, 0.1771], ["Ge", 0.2472, 0.0, 0.1771], ["Si", 0.0027, 0.75, 0.1771], ["Ge", 0.2472, 0.5, 0.1771], ["Si", 0.5027, 0.25, 0.1771], ["Ge", 0.7472, 0.0, 0.1771], ["Si", 0.5027, 0.75, 0.1771], ["Ge", 0.7472, 0.5, 0.1771], ["Si", 0.1223, 0.125, 0.1328], ["Ge", 0.3778, 0.375, 0.1328], ["Si", 0.1223, 0.625, 0.1328], ["Ge", 0.3778, 0.875, 0.1328], ["Si", 0.6223, 0.125, 0.1328], ["Ge", 0.8778, 0.375, 0.1328], ["Si", 0.6223, 0.625, 0.1328], ["Ge", 0.8778, 0.875, 0.1328], ["Si", 0.0071, 0.9956, 0.0879], ["Ge", 0.2437, 0.2515, 0.0864], ["Si", 0.9956, 0.5019, 0.0876], ["Ge", 0.2484, 0.7502, 0.0866], ["Si", 0.498, 0.0053, 0.091], ["Ge", 0.7467, 0.256, 0.0852], ["Si", 0.5048, 0.4976, 0.0864], ["Ge", 0.7556, 0.744, 0.0889], ["Si", 0.1017, 0.3707, 0.0426], ["Ge", 0.3848, 0.1292, 0.0428], ["Si", 0.1222, 0.8718, 0.0388], ["Ge", 0.3845, 0.627, 0.0428], ["Si", 0.6209, 0.3814, 0.035], ["Ge", 0.8844, 0.1224, 0.0455], ["Si", 0.6217, 0.8751, 0.0534], ["Ge", 0.8793, 0.623, 0.0376], ["Si", 0.0109, 0.2173, 0.9944], ["Ge", 0.2446, 0.0133, 0.9954], ["Si", 0.0334, 0.7203, 0.9939], ["Ge", 0.2316, 0.5066, 0.0059], ["Si", 0.5309, 0.2213, 0.9933], ["Ge", 0.7339, 0.0069, 0.0091], ["Si", 0.5191, 0.7596, 0.005], ["Ge", 0.72, 0.5424, 0.9867], ["Sc", 0.8172, 0.2121, 0.6963], ["Sc", 0.5278, 0.2492, 0.883], ["O", 0.3911, 0.6341, 0.9169], ["O", 0.791, 0.947, 0.9584], ["Sc", 0.7674, 0.4407, 0.8768], ["Sc", 0.7334, 0.4777, 0.5167], ["O", 0.6945, 0.554, 0.645], ["O", 0.8802, 0.1077, 0.8651], ["O", 0.9228, 0.0468, 0.7807], ["Sc", 0.8392, 0.2405, 0.5988], ["N", 0.4029, 0.1395, 0.8454], ["Sc", 0.297, 0.9957, 0.7461], ["O", 0.4458, 0.8945, 0.8866], ["O", 0.7018, 0.2857, 0.901], ["O", 0.4294, 0.4105, 0.8748], ["O", 0.6414, 0.1416, 0.4585], ["Sc", 0.5911, 0.9358, 0.8499], ["Sc", 0.3455, 0.7057, 0.5543], ["Sc", 0.7939, 0.6718, 0.6905], ["O", 0.7086, 0.9149, 0.5572], ["O", 0.1554, 0.4124, 0.636], ["O", 0.1922, 0.5948, 0.6955], ["O", 0.9177, 0.57, 0.7276], ["Sc", 0.3277, 0.8018, 0.9218], ["Sc", 0.5045, 0.1725, 0.7911], ["O", 0.552, 0.9561, 0.4911], ["Sc", 0.2705, 0.5148, 0.7546], ["Sc", 0.0298, 0.4735, 0.8332], ["O", 0.4435, 0.453, 0.4779], ["O", 0.2601, 0.8276, 0.5889], ["O", 0.8513, 0.8147, 0.7362], ["O", 0.0677, 0.8849, 0.6588], ["O", 0.1467, 0.6323, 0.9796], ["Sc", 0.3069, 0.27, 0.7274], ["Sc", 0.6897, 0.0612, 0.5192], ["Sc", 0.471, 0.823, 0.6682], ["Sc", 0.7679, 0.1313, 0.9232], ["O", 0.0497, 0.2013, 0.4715], ["N", 0.8645, 0.5518, 0.817], ["Sc", 0.8359, 0.5259, 0.6068], ["Sc", 0.2145, 0.9693, 0.6288], ["Sc", 0.2117, 0.2104, 0.5726], ["Sc", 0.7662, 0.7018, 0.839], ["Sc", 0.7135, 0.9658, 0.617], ["Sc", 0.9989, 0.3422, 0.5205], ["O", 0.1683, 0.0333, 0.5674], ["O", 0.8672, 0.0926, 0.5048], ["O", 0.5562, 0.842, 0.724], ["O", 0.6197, 0.0614, 0.8947], ["Sc", 0.275, 0.2233, 0.9417], ["O", 0.0693, 0.3015, 0.8157], ["N", 0.8304, 0.3687, 0.4671], ["Sc", 0.485, 0.4576, 0.8174], ["Sc", 0.9886, 0.9767, 0.8343], ["O", 0.4876, 0.416, 0.6327], ["O", 0.934, 0.3799, 0.8776], ["O", 0.2018, 0.1416, 0.7638], ["Sc", 0.9173, 0.6973, 0.5187], ["Sc", 0.1593, 0.8798, 0.5324], ["O", 0.6817, 0.7858, 0.8911], ["O", 0.305, 0.8956, 0.6847], ["N", 0.4542, 0.6454, 0.6565], ["Sc", 0.7009, 0.9257, 0.7537], ["O", 0.3729, 0.4331, 0.7038], ["N", 0.9734, 0.5324, 0.4971], ["O", 0.9726, 0.7558, 0.9472], ["O", 0.1998, 0.2973, 0.8902], ["N", 0.6479, 0.0519, 0.7996], ["Sc", 0.554, 0.2854, 0.5948], ["Sc", 0.4888, 0.0188, 0.9398], ["O", 0.3366, 0.9101, 0.7993], ["O", 0.9011, 0.3401, 0.6512], ["O", 0.6514, 0.8027, 0.804], ["O", 0.7806, 0.8215, 0.647], ["Sc", 0.7847, 0.1705, 0.8075], ["O", 0.6247, 0.565, 0.8505], ["O", 0.1454, 0.1556, 0.9869], ["Sc", 0.1709, 0.773, 0.6955], ["N", 0.7731, 0.6341, 0.5547], ["O", 0.8418, 0.39, 0.5615], ["N", 0.2913, 0.0157, 0.9386], ["O", 0.449, 0.8522, 0.9727], ["O", 0.3938, 0.254, 0.5694], ["Sc", 0.5638, 0.1018, 0.6842], ["N", 0.9475, 0.63, 0.6439], ["Sc", 0.5519, 0.5713, 0.5989], ["N", 0.9378, 0.793, 0.8394], ["O", 0.1259, 0.5995, 0.79], ["Sc", 0.3143, 0.4999, 0.6447], ["Sc", 0.5448, 0.7008, 0.7651], ["Sc", 0.0416, 0.4996, 0.6801], ["Sc", 0.976, 0.7036, 0.7753], ["Sc", 0.9435, 0.7986, 0.6207], ["N", 0.6307, 0.6174, 0.4689], ["O", 0.1202, 0.3418, 0.7164], ["N", 0.2053, 0.8133, 0.8707], ["N", 0.8357, 0.2862, 0.7568], ["O", 0.6811, 0.1748, 0.5667], ["N", 0.344, 0.3544, 0.7852], ["N", 0.6361, 0.1135, 0.981], ["O", 0.5407, 0.9739, 0.6402], ["Sc", 0.2471, 0.7506, 0.8069], ["Sc", 0.5446, 0.5058, 0.6872], ["O", 0.585, 0.4303, 0.5548], ["N", 0.4572, 0.2215, 0.9452], ["N", 0.985, 0.1312, 0.6986], ["O", 0.7243, 0.0494, 0.7065], ["O", 0.8717, 0.0502, 0.6077], ["Sc", 0.2832, 0.4866, 0.9026], ["Sc", 0.9737, 0.959, 0.7227], ["O", 0.6625, 0.2238, 0.6506], ["O", 0.9474, 0.2125, 0.9473], ["N", 0.6542, 0.5739, 0.7371], ["N", 0.1147, 0.8405, 0.752], ["O", 0.2203, 0.1483, 0.6385], ["Sc", 0.029, 0.2237, 0.7558], ["Sc", 0.0223, 0.2297, 0.8813], ["Sc", 0.2465, 0.2395, 0.8257], ["O", 0.1289, 0.5586, 0.879], ["O", 0.0533, 0.9751, 0.4925], ["Sc", 0.6539, 0.767, 0.5256], ["O", 0.605, 0.3102, 0.818], ["N", 0.0188, 0.2257, 0.5746], ["O", 0.3474, 0.538, 0.5765], ["N", 0.7494, 0.5525, 0.9282], ["Sc", 0.7806, 0.7724, 0.9442], ["O", 0.8016, 0.7915, 0.4823], ["O", 0.2727, 0.4143, 0.9612], ["Sc", 0.0545, 0.7229, 0.886], ["Sc", 0.5755, 0.6317, 0.9083], ["Sc", 0.7973, 0.4717, 0.7628], ["O", 0.1313, 0.081, 0.8522], ["Sc", 0.2915, 0.989, 0.8598], ["N", 0.2075, 0.326, 0.5141], ["Sc", 0.3756, 0.4039, 0.5324], ["Sc", 0.0754, 0.2481, 0.6562], ["N", 0.3865, 0.624, 0.7876], ["N", 0.2613, 0.7593, 0.4974], ["Sc", 0.9803, 0.0502, 0.5574], ["N", 0.4313, 0.1286, 0.7296], ["O", 0.518, 0.7193, 0.5626], ["O", 0.0013, 0.8234, 0.5592], ["N", 0.6276, 0.6858, 0.9768]]}, "definitions": "The barrier for holes is the channel's valence edge less the insulator's, and that for electrons is the insulator's conduction edge less the channel's. By our own rule, the glass's valence edge passes over one filled level for every 20 anions, which in oxides usually puts it 0.2 to 0.7 eV under the highest, and with nitrogen can put it further. Its conduction edge passes over up to as many empty levels that are spread over fewer than ten atoms.", "run_times": ["r²SCAN and HSE06 on the channel's crystal in our DFT code (8 atoms): 40 s on 16 vCPUs (AMD EPYC).", "melt, quench and vibrations of the glass with PET-MAD, 6 runs (106 atoms): 2,208 to 2,354 s each on 4 vCPUs (AMD EPYC).", "r²SCAN relaxation of the glass in our DFT code, 6 runs (106 atoms): 88 to 335 s each on 16 vCPUs (AMD EPYC, Intel Xeon).", "levels of the glass in our DFT code, once with HSE06 and twice with dielectric-dependent PBE0, 6 runs (106 atoms): 229 to 548 s each on 16 vCPUs (AMD EPYC, Intel Xeon).", "melt and quench of the insulator on the channel with PET-MAD, 10 runs (231 atoms): 506 to 1,883 s each on 16 vCPUs (AMD EPYC, Intel Xeon).", "r²SCAN relaxation of the stack in our DFT code, 10 runs (231 atoms): 159 to 809 s each on 16 vCPUs (AMD EPYC, Intel Xeon)."]}